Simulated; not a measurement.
{"formula": "SrAuF6", "space_group": "P-1", "property": "refractive index and optical absorption", "method": {"name": "r²SCAN by independent particles, moved to HSE06's gap, without excitons, local fields, phonons or spin–orbit coupling", "program": "dft", "known_error": "We have no test on magnets, and in our tests on 54 other crystals with direct gaps over 1.2 eV, it missed the refractive index measured below the gap by 3% on average."}, "notes": ["Spin–orbit coupling, which is left out, narrows the band gap by an estimated 0.06 eV, and may move the onsets by as much.", "The onsets share the error of HSE06's gap. We have no test on such magnets, and in our tests on 44 magnetic insulators of 3d metals HSE06 missed the measured gap by 0.7 eV on average.", "The remaining notes are on the crystal's structure and ground state.", "r²SCAN can choose the wrong magnetic order, or give one to a crystal that really has none."], "caution": "Some of these results are doubtful; see the notes after them.", "values": {"refractive_index_at_long_wavelengths": 1.86, "electronic_permittivity": 3.46, "refractive_index_at_589_nm": 2.02, "refractive_index_at_589_nm_by_polarisation": {"at 41° from b": 1.8, "at 10° from a": 1.83, "at 49° from b": 2.38}, "birefringence_at_long_wavelengths": 0.295, "birefringence_at_589_nm": 0.584, "abbe_number": null, "onset_of_direct_absorption_at_1_per_μm_eV": 2.61, "onset_above_band_gap_eV": 0.03, "onset_of_direct_absorption_at_10_per_μm_eV": 2.61, "direct_absorption_at_589_nm_per_μm": 0, "efficiency_of_an_ideal_solar_cell_0.5_μm_thick_by_direct_absorption_percent": 6.8}, "structure": {"cell": {"a": 4.471, "b": 4.907, "c": 6.111, "alpha": 99.79, "beta": 126.61, "gamma": 83.1}, "sites": [["Sr", "1a", 0, 0, 0], ["Au", "1g", 0, 0.5, 0.5], ["F", "2i", 0.1181, 0.5644, 0.2558], ["F", "2i", 0.2821, 0.1549, 0.5413], ["F", "2i", 0.4177, 0.7561, 0.8645]], "relaxed_in": "r²SCAN", "starting_structure": "a calculated one from the Alexandria database"}, "ground_state": {"method": "r²SCAN", "program": "dft", "energy_above_hull_meV_per_atom": 26, "magnetic_order": "antiferromagnetic"}, "notes_on_the_results": {"notes": ["Every transition is moved up by 1.36 eV, which makes the least direct gap 2.61 eV, as in HSE06. The band gap in HSE06 is 2.58 eV, and without phonons nothing is absorbed between the two.", "The transition across r²SCAN's least direct gap is weak: its Kane energy 2|p|²/m is 0.18 eV, as a mean over polarisations. No transition at that point up to 3.0 eV higher has a mean Kane energy of 1 eV. But absorption is strong just above that gap, so the transition across the least direct gap doesn't describe the edge.", "The polarisations' onsets lie close together: their spread, from where one reaches 1 per μm to where all do, is 0.02 eV.", "Up to 10 eV, the mean ε₂, smoothed by 0.1 eV, has peaks of 3.9 at 4.7 eV and 4.2 at 7.5 eV.", "The mean index rises by 0.7262 from 656 to 486 nm, for an Abbe number of 1.4, which doesn't count, since the crystal absorbs at or near those wavelengths.", "Sunlight (AM1.5G) offers 5.3 mA/cm² above the band gap of 2.58 eV, of which a film 500 nm thick on a mirror, with no reflection at its front, absorbs 3.3. With only the radiative loss of a perfect absorber with that gap, a film's efficiency would be 6.8%. That is as uncertain as the absorption near the edge.", "The shift exceeds the gap that it corrects, so the strength of the absorption near the edge is uncertain. Where that absorption is strong, the index is uncertain too, even at long wavelengths. In a magnet one shift for all transitions is crude, and those within an ion's own shell, which colour many such crystals, are missing. If p, d or f levels of Au form a band edge, spin–orbit coupling mixes them, which can brighten a weak or forbidden transition, though not one that parity forbids.", "The remaining notes are on the crystal's structure and ground state.", "The crystal's relaxation moved far from the starting structure.", "Without a U, the gap in r²SCAN of a compound with moments on an open d shell can be several times too narrow."]}, "run_times": {"this_property": ["HSE06 single point with band energies (16 atoms, 36 k-points, bands at 13 k-points, spin-polarised): 36 s on 16 vCPUs (AMD EPYC).", "r²SCAN single point with independent-particle optics (16 atoms, 192 k-points, 96-point k-mesh for the optics, 128 bands, k·p interpolation between the k-points, spin-polarised): 65 s on 16 vCPUs (AMD EPYC).", "r²SCAN single point with independent-particle optics (16 atoms, 192 k-points, 1 k-point for the optics, 31 empty bands, spin-polarised): 31 s on 16 vCPUs (AMD EPYC).", "Together these used 35 vCPU-minutes."]}}